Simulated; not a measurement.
{"series": "Ta in place of Ir at the grain boundaries of IrAl (CsCl type)", "what_changes": "the boundary", "about": "These values are gathered from the members' own records, and the series may have further members that aren't given here. A pair of members is compared in the methods that have both. The methods disagree on it if two put it in opposite orders, each by more than any stated margin, and it's otherwise too close to tell if one is within that margin. Signs are counted likewise. A percentage is null where the mean size is within the margin. Agreement between methods doesn't show that they're right.", "quantities": [{"quantity": "segregation energy, in eV: the guest's lowest form at the boundary less its lowest in the bulk, so negative where it's bound", "methods_and_checks": ["r²SCAN relaxations, from a learned potential's search, with the other methods as single points on those structures, scaled to their own lattices. They're at 0 K, with one guest in a small periodic cell. A guest is kept to its named sort of site, in the bulk too, though it may prefer another. In our tests on 6 cases in conducting compounds, twice the area moved the lowest segregation energy by 0.03 eV on average (3% of the mean size, and at most 0.05 eV), and the change in the work of separation by 0.02 eV on average (2% of the mean size, and at most 0.03 eV). Harder searches on other potentials found a form over 0.05 eV lower, in the bulk or at the boundary, in 1 of 20 random cases, and on the faces in 1 of 20. The wider cells were of NiAl, RuAl and TiN, the searches were in those, ZrN and TaN, and neither had a silicide or an antisite. Too few measurements could be compared to pass or fail our segregation energies in conducting compounds. Against the only one, a loosely measured free energy in NiAl, r²SCAN bound the guest too strongly, by 438% of the measured size."], "members": [{"member": "Σ3 (112)[1-10] symmetric tilt boundary", "r²SCAN": -1.06, "PBEsol": -1.08, "RPBE": -1.04}, {"member": "Σ5 (310)[001] symmetric tilt boundary", "r²SCAN": -2.05, "PBEsol": -1.96, "RPBE": -1.88}, {"member": "Σ3 (111)[1-10] symmetric tilt boundary", "r²SCAN": -1.31, "PBEsol": -1.27, "RPBE": -1.29}], "agreement": {"margin": 0.05, "all methods": {"on_each_member's_sign": {"agree": 3, "disagree": 0}, "on_each_pair's_order": {"agree": 3, "disagree": 0}}, "PBEsol against r²SCAN": {"on_each_member's_sign": {"agree": 3, "disagree": 0}, "on_each_pair's_order": {"agree": 3, "disagree": 0}, "mean_difference": 0.0367, "mean_absolute_difference_as_percent_of_the_mean_size": 3.4, "mean_absolute_difference_in_changes_between_members_as_percent_of_their_mean_size": 11.1}, "RPBE against r²SCAN": {"on_each_member's_sign": {"agree": 3, "disagree": 0}, "on_each_pair's_order": {"agree": 3, "disagree": 0}, "mean_difference": 0.07, "mean_absolute_difference_as_percent_of_the_mean_size": 4.8, "mean_absolute_difference_in_changes_between_members_as_percent_of_their_mean_size": 15.2}}}, {"quantity": "change in the ideal work of separation, in eV for each guest, when the boundary is parted into two free faces, with the guest in its lowest form on or just under either face", "methods_and_checks": ["r²SCAN relaxations, from a learned potential's search, with the other methods as single points on those structures, scaled to their own lattices. They're at 0 K, with one guest in a small periodic cell. A guest is kept to its named sort of site, in the bulk too, though it may prefer another. In our tests on 6 cases in conducting compounds, twice the area moved the lowest segregation energy by 0.03 eV on average (3% of the mean size, and at most 0.05 eV), and the change in the work of separation by 0.02 eV on average (2% of the mean size, and at most 0.03 eV). Harder searches on other potentials found a form over 0.05 eV lower, in the bulk or at the boundary, in 1 of 20 random cases, and on the faces in 1 of 20. The wider cells were of NiAl, RuAl and TiN, the searches were in those, ZrN and TaN, and neither had a silicide or an antisite. Too few measurements could be compared to pass or fail our changes to cohesion in conducting compounds. r²SCAN had the right sign for 0 of 2 guests that mechanical tests find to strengthen NiAl's boundaries, or for 2 of 2 with the guest left where the cut finds it. No other compound was checked."], "members": [{"member": "Σ3 (112)[1-10] symmetric tilt boundary", "r²SCAN": -0.55, "PBEsol": -0.5, "RPBE": -0.41}, {"member": "Σ5 (310)[001] symmetric tilt boundary", "r²SCAN": 0.2, "PBEsol": 0.16, "RPBE": 0.21}, {"member": "Σ3 (111)[1-10] symmetric tilt boundary", "note": "So its faces are metastable, and the value of a guest that disturbs them is unsure by up to about 0.3 eV.", "r²SCAN": -1.57, "PBEsol": -1.6, "RPBE": -1.47}], "agreement": {"margin": 0.05, "all methods": {"on_each_member's_sign": {"agree": 3, "disagree": 0}, "on_each_pair's_order": {"agree": 3, "disagree": 0}}, "PBEsol against r²SCAN": {"on_each_member's_sign": {"agree": 3, "disagree": 0}, "on_each_pair's_order": {"agree": 3, "disagree": 0}, "mean_difference": -0.00667, "mean_absolute_difference_as_percent_of_the_mean_size": 5.2, "mean_absolute_difference_in_changes_between_members_as_percent_of_their_mean_size": 5.1}, "RPBE against r²SCAN": {"on_each_member's_sign": {"agree": 3, "disagree": 0}, "on_each_pair's_order": {"agree": 3, "disagree": 0}, "mean_difference": 0.0833, "mean_absolute_difference_as_percent_of_the_mean_size": 10.8, "mean_absolute_difference_in_changes_between_members_as_percent_of_their_mean_size": 7.3}}}]}